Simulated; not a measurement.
{"formula": "Sc2ZnIn2", "space_group": "Amm2", "property": "electric field gradients and quadrupole couplings", "method": {"name": "r²SCAN", "program": "dft", "known_error": "In our tests on 74 crystals, none a known magnet or with a U, 83 quadrupole couplings lay typically 10% from the measured ones, but small ones can be far off, and in four salts with nearly degenerate d orbitals Fe's Mössbauer splittings were mostly 1.6 to 3 times too large."}, "notes": ["The gradients are for atoms at rest. Vzz is the tensor's principal value of largest size. A coupling is the size of eQVzz/h, for the isotope's tabulated quadrupole moment Q (Stone, IAEA, INDC(NDS)-0833, 2021). A site's number counts its element's sites in the structure's order.", "Spin–orbit coupling is left out, which can move the gradients at and beside In. In our tests it moved some heavy elements' by next to nothing, and Bi's in Bi₂Se₃ by over half.", "The gradients are those of the magnetic state, whose order, uneven filling of the orbitals or slight distortion can give a site a gradient or an asymmetry that the structure's symmetry forbids. Where it makes a site's atoms differ, the largest is given. An NQR line leaves out the hyperfine field of that order, which would split it."], "caution": "Some of these results are doubtful; see the notes after them.", "structure": {"cell": {"a": 3.225, "b": 4.455, "c": 14.5}, "sites": [["Sc", "2a", 0, 0, 0], ["Sc", "2a", 0, 0, 0.2261], ["Zn", "2b", 0.5, 0, 0.417], ["In", "2b", 0.5, 0, 0.6088], ["In", "2b", 0.5, 0, 0.8179]], "relaxed_in": "r²SCAN", "starting_structure": "a calculated one from the Alexandria database"}, "values": {"sites": {"Sc1": {"Vzz_1e21_V_per_m2": -1.45, "asymmetry": 0.13, "isotope": "45Sc", "quadrupole_coupling_size_MHz": 7.73, "highest_NQR_line_MHz": 1.65}, "Sc2": {"Vzz_1e21_V_per_m2": -1.82, "asymmetry": 0.03, "isotope": "45Sc", "quadrupole_coupling_size_MHz": 9.66, "highest_NQR_line_MHz": 2.07}, "Zn": {"Vzz_1e21_V_per_m2": 3.87, "asymmetry": 0.62, "isotope": "67Zn", "quadrupole_coupling_size_MHz": 11.4, "highest_NQR_line_MHz": 3.22}, "In1": {"Vzz_1e21_V_per_m2": -12.7, "asymmetry": 0.26, "Vzz_axis": "along b", "isotope": "115In", "quadrupole_coupling_size_MHz": 237, "highest_NQR_line_MHz": 39.3}, "In2": {"Vzz_1e21_V_per_m2": 9.65, "asymmetry": 0.71, "Vzz_axis": "along a", "isotope": "115In", "quadrupole_coupling_size_MHz": 180, "highest_NQR_line_MHz": 28.8}}}, "ground_state": {"method": "r²SCAN", "program": "dft", "energy_above_hull_meV_per_atom": 46, "magnetic_order": "ferromagnetic", "kind_of_order_is_decided_in_this_method": false}, "notes_on_the_results": {"notes": ["By Löwdin's projections, In1's p orbital along the axis of Vzz holds 1.06 electrons, and the two across it 0.82 each on average; In2's p orbital along the axis of Vzz holds 0.80 electrons, and the two across it 1.02 each on average. These counts move charge from anions to cations, so they compare only between sites with like neighbours, and to about 0.03 electron. In our tests such counts followed large changes of a gradient, but not always those of about 10%.", "At Sc1, Sc2 and Zn, a coarser mesh of k-points may change the gradient by up to a quarter, or by 0.04 × 10²¹ V/m² where it is small.", "The remaining notes are on the crystal's structure and ground state.", "The magnetic order is undecided, since the lowest states are too close to rank with confidence. DFT often gives a metal weak moments that the real one lacks, so this one's may not be real."]}, "run_times": {"this_property": ["r²SCAN single point with electric field gradients, 2 runs (5 atoms, spin-polarised): 65 s (1,800 k-points) and 1.7 min (3,672 k-points) on 16 vCPUs (AMD EPYC).", "r²SCAN single point (5 atoms, 936 k-points, spin-polarised): 2.2 min on 4 vCPUs (AMD EPYC).", "Together these used 53 vCPU-minutes."]}}